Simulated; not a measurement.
{"formula": "KBa2CrCl8", "space_group": "P-1", "property": "magnetic ground state among collinear orders", "method": {"name": "r²SCAN+U+rVV10 (U = 1 eV on Cr)", "program": "dft", "known_error": "On oxides and halides with a U in our tests, it told rightly whether a magnet has a net moment or is an antiferromagnet in 158 of 184, missed measured ordered moments by 0.3 μB on average, and gave an order to 10 of 11 that really have none. Its competing phases and elements may have used any of our builds. Put on one zero, their energies agreed within 0.13 meV per atom in nine of ten, but about one magnetic run in fifty ended in another state."}, "notes": ["The moments are spins alone, and a site's is that within a sphere whose radius is about 0.4 of its atom's shortest bond.", "In our tests on five chlorides and bromides, the gap in r²SCAN with a U was up to 1.5 eV too narrow."], "caution": "Some of these results are doubtful; see the notes after them.", "values": {"magnetic_order": "antiferromagnetic", "kind_of_order_is_decided_in_this_method": true, "net_moment_μB_per_formula_unit": 0.0, "site_moments_μB": {"Cr": [2.73, -2.73]}, "list_of_orders": [{"order": "the ground state's order (spins opposed in all of the Cr–Cr pairs at 5.94 Å, all at 6.65 Å and all at 8.70 Å)", "energy_meV_per_magnetic_atom": -1.5}, {"order": "spins opposed in all of the Cr–Cr pairs at 5.94 Å, all at 6.65 Å and none at 8.70 Å", "energy_meV_per_magnetic_atom": -1.4}, {"order": "spins opposed in none of the Cr–Cr pairs at 5.94 Å, all at 6.65 Å and none at 8.70 Å", "energy_meV_per_magnetic_atom": -1.0}, {"order": "spins opposed in none of the Cr–Cr pairs at 5.94 Å, all at 6.65 Å and all at 8.70 Å", "energy_meV_per_magnetic_atom": -1.0}, {"order": "parallel spins", "energy_meV_per_magnetic_atom": 0}]}, "structure": {"cell": {"a": 6.645, "b": 5.94, "c": 9.122, "alpha": 66.72, "beta": 89.03, "gamma": 85.53}, "sites": [["K", "1a", 0, 0, 0], ["Ba", "2i", 0.4863, 0.6135, 0.7151], ["Cr", "1g", 0, 0.5, 0.5], ["Cl", "2i", 0.0122, 0.4114, 0.27], ["Cl", "2i", 0.2449, 0.7789, 0.3855], ["Cl", "2i", 0.2595, 0.1844, 0.6256], ["Cl", "2i", 0.6216, 0.7614, 0.9713]], "relaxed_in": "r²SCAN+U+rVV10 (U = 1 eV on Cr)", "starting_structure": "a calculated one from the Alexandria database"}, "ground_state": {"method": "r²SCAN+U+rVV10", "program": "dft", "energy_above_hull_meV_per_atom": 62}, "notes_on_the_results": {"notes": ["By their coarse meshes of k-points, the list's energies can be several meV off.", "The crystal's relaxation moved far from the starting structure.", "Spins are opposed in all of the Cr–Cr pairs at 5.94 Å and in all at 6.65 Å. The spins form alternating (110) layers, 4.4 Å apart.", "This is the lowest state found from 13 collinear starts. The list's distances and energies, per Cr, are from rougher runs with fewer k-points, on the structure relaxed from parallel spins. With the full k-points, and relaxed only where that promised a gain, this state lies 1.4 meV per Cr below parallel spins. Relaxing this order promised next to no gain, so its structure is the one to which the parallel start relaxed. The list leaves out further states, from −0.3 up."]}}